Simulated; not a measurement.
{"formula": "CrCoZn2", "space_group": "P4mm", "property": "altermagnetism and spin splitting", "method": {"name": "r²SCAN", "program": "dft", "known_error": "Its classing of a given order agreed with a second analysis for all 137 antiferromagnets in our tests, so it is as sure as the calculated order and structure."}, "notes": ["The remaining notes are on the crystal's structure and ground state.", "r²SCAN puts the magnetic metals Cr, Fe and Co too low in energy beside many of their compounds, so one that has been made can seem unstable, most of all where that element is among its competing phases.", "r²SCAN can give a metal moments that are too large, or that the real one lacks, and can choose the wrong order."], "caution": "The crystal's structure or ground state is in some doubt; see the notes after the results.", "values": {"is_altermagnet": false, "largest_spin_moment_within_a_sphere_μB": 2.69}, "structure": {"cell": {"a": 2.756, "c": 6.754}, "sites": [["Cr", "1a", 0, 0, 0], ["Co", "1b", 0.5, 0.5, 0.23], ["Zn", "1a", 0, 0, 0.4592], ["Zn", "1b", 0.5, 0.5, 0.7283]], "relaxed_in": "r²SCAN", "starting_structure": "a calculated one from the Alexandria database"}, "ground_state": {"method": "r²SCAN", "program": "dft", "energy_above_hull_meV_per_atom": 146, "magnetic_order": "antiferromagnetic"}, "notes_on_the_results": {"notes": ["In the calculated order, spins are opposed in half of the Co–Cr pairs at 2.49 Å and in all of the Co–Co pairs at 2.76 Å. The real crystal's pattern can be another.", "It isn't an altermagnet, since a translation takes one spin's atoms to the other's, which makes the two spins' bands the same at every k-point. None of the orders that were searched is one.", "The remaining notes are on the crystal's structure and ground state.", "In its magnetic order, a distortion strains the crystal by up to 0.2%, which is averaged out in the structure that is given."]}}